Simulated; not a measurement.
{"material": "Ge/MgS on Ge(110)", "family": "junctions between semiconductors of different families", "design": {"substrate": "Ge", "face": "110", "first": "Ge", "second": "MgS"}, "junction": "Ge/MgS on Ge(110)", "substrate": "Ge", "face": "110", "method": "VASP. Each layer is strained to the substrate's lattice and relaxed in r²SCAN+rVV10. Its band edges are HSE06's, plus the shift that spin–orbit coupling gives the valence edge in r²SCAN. A superlattice of the two, relaxed in r²SCAN, lines them up. An alloy's conduction edge is the centre of its lowest unfolded valley.", "check_against_measurements": {"summary": "Against 14 measured junctions between families, the barrier for holes missed by 0.38 eV on average and by up to 0.75. Ten have germanium or its tin alloy as one side, six of them from one laboratory, and all ten steps came out too large in size. Only two join a III–V to a II–VI, and both came out about 0.2 eV too small. The other two, with silicon and copper chloride, came out 0.6 eV too small, and silicon-rich layers were left out of these rules after that was seen. Ten were measured on (001), where the offset depends on the interface's make-up, and all were calculated on (110). Barriers for electrons missed by 0.34 on average, their changes were no better than predicting none, and the gaps weren't scored.", "properties": {"barrier for holes": {"bar": "missed, with values 0.38 eV off on average against a bar of 0.34, though its error in a change is 0.17 where predicting no change has 0.49", "least_change_taken_as_resolved": "0.65 eV"}}, "failed": {"barrier for electrons": "an error in a change of 0.34 eV, against a bar of 0.17 and 0.33 for predicting no change"}}, "limits": "The atoms are at rest and the interfaces abrupt. Each layer is taken as coherent and uniform, whether or not it could be grown so. This method's gaps are mostly too small, by up to about 0.3 eV in cubic III–V compounds, 0.5 in cubic II–VI ones and 0.9 in ZnO, so it can close a narrow gap that is really open. Real interfaces between families mix and dope each other, which is left out.", "definition": "A barrier is the step in energy that a carrier meets in passing from the first layer into the second, as the mean of the superlattice's two interfaces. For electrons it is the second layer's conduction edge less the first's, and for holes the first layer's valence edge less the second's.", "barriers_eV": {"HSE06": {"electrons": 0.501, "holes": 3.244}, "HSE06 with spin–orbit coupling": {"electrons": 0.501, "holes": 3.317}}, "alignment_as_calculated": "of type I, with both carriers in the first layer, though its smaller barrier is near enough to zero for the method's error to change the type", "first_layer": {"material": "Ge", "cell": "four atoms", "unstrained_a_by_Vegards_law_A": 5.65, "mean_strain_in_plane_percent": 0.0, "strain_along_growth_axis_percent": -0.0, "mean_tensile_stress_in_plane_GPa": -0.1, "mean_bond_lengths_A": {"Ge–Ge": 2.447}, "band_gap_eV": {"HSE06": 0.812, "HSE06 with spin–orbit coupling": 0.716}, "HSE06_valleys_above_conduction_edge_eV": {"L": [-0.0, -0.0, 0.0, 0.0], "Γ": [0.09], "Δ": [0.24, 0.24, 0.24], "X": [0.44, 0.44, 0.44]}, "r2SCAN_splitting_of_top_two_valence_bands_eV": 0.0, "structure_before_relaxing": {"cell_A": [[3.995, 0.0, 0.0], [0.0, 5.65, 0.0], [0.0, 0.0, 3.995]], "symbols": ["Ge", "Ge", "Ge", "Ge"], "positions_A": [[0.0, 0.0, 0.999], [0.0, 1.412, 2.996], [1.998, 2.825, 2.996], [1.998, 4.238, 0.999]]}, "structure_after_relaxing": {"cell_A": [[3.995, 0.0, 0.0], [0.0, 5.65, 0.0], [0.0, 0.0, 3.995]], "symbols": ["Ge", "Ge", "Ge", "Ge"], "positions_A": [[0.0, 0.0, 0.999], [0.0, 1.412, 2.996], [1.998, 2.825, 2.996], [1.998, 4.238, 0.999]]}}, "second_layer": {"material": "MgS", "cell": "four atoms", "unstrained_a_by_Vegards_law_A": 5.647, "mean_strain_in_plane_percent": 0.05, "strain_along_growth_axis_percent": -0.14, "mean_tensile_stress_in_plane_GPa": -0.1, "mean_bond_lengths_A": {"Mg–S": 2.445}, "band_gap_eV": {"HSE06": 4.556, "HSE06 with spin–orbit coupling": 4.534}, "HSE06_valleys_above_conduction_edge_eV": {"Γ": [0.0], "X": [0.29, 0.29, 0.29], "Δ": [0.49, 0.49, 0.49], "L": [1.71, 1.71, 1.72, 1.72]}, "r2SCAN_splitting_of_top_two_valence_bands_eV": 0.008, "structure_before_relaxing": {"cell_A": [[3.995, 0.0, 0.0], [0.0, 5.65, 0.0], [0.0, 0.0, 3.992]], "symbols": ["Mg", "S", "Mg", "S"], "positions_A": [[0.0, 0.0, 0.998], [0.0, 1.412, 2.994], [1.998, 2.825, 2.994], [1.998, 4.238, 0.998]]}, "structure_after_relaxing": {"cell_A": [[3.995, 0.0, 0.0], [0.0, 5.65, 0.0], [0.0, 0.0, 3.988]], "symbols": ["Mg", "S", "Mg", "S"], "positions_A": [[-0.0, -0.001, 0.997], [0.0, 1.413, 2.991], [1.998, 2.824, 2.991], [1.998, 4.238, 0.997]]}}, "superlattice_before_relaxing": {"cell_A": [[3.995, 0.0, 0.0], [0.0, 5.65, 0.0], [0.0, 0.0, 31.931]], "symbols": ["Ge", "Ge", "Ge", "Ge", "Ge", "Ge", "Ge", "Ge", "Ge", "Ge", "Ge", "Ge", "Ge", "Ge", "Ge", "Ge", "Mg", "S", "Mg", "S", "Mg", "S", "Mg", "S", "Mg", "S", "Mg", "S", "Mg", "S", "Mg", "S"], "positions_A": [[3.995, 0.0, 0.999], [3.995, 1.412, 2.996], [1.998, 2.825, 2.996], [1.998, 4.238, 0.999], [3.995, 0.0, 4.994], [3.995, 1.412, 6.992], [1.998, 2.825, 6.992], [1.998, 4.238, 4.994], [3.995, 0.0, 8.989], [3.995, 1.412, 10.987], [1.998, 2.825, 10.987], [1.998, 4.238, 8.989], [3.995, 0.0, 12.984], [3.995, 1.412, 14.982], [1.998, 2.825, 14.982], [1.998, 4.238, 12.984], [3.995, 5.649, 16.978], [3.995, 1.413, 18.971], [1.998, 2.824, 18.971], [1.998, 4.238, 16.977], [3.995, 5.649, 20.965], [3.995, 1.413, 22.959], [1.998, 2.824, 22.959], [1.998, 4.238, 20.965], [3.995, 5.649, 24.953], [3.995, 1.413, 26.946], [1.998, 2.824, 26.946], [1.998, 4.238, 24.953], [3.995, 5.649, 28.94], [3.995, 1.413, 30.934], [1.998, 2.824, 30.934], [1.998, 4.238, 28.94]]}, "superlattice_after_relaxing": {"cell_A": [[3.995, 0.0, 0.0], [0.0, 5.65, 0.0], [0.0, 0.0, 31.931]], "symbols": ["Ge", "Ge", "Ge", "Ge", "Ge", "Ge", "Ge", "Ge", "Ge", "Ge", "Ge", "Ge", "Ge", "Ge", "Ge", "Ge", "Mg", "S", "Mg", "S", "Mg", "S", "Mg", "S", "Mg", "S", "Mg", "S", "Mg", "S", "Mg", "S"], "positions_A": [[3.995, 0.091, 1.117], [3.995, 1.691, 2.981], [1.998, 3.103, 3.009], [1.997, 4.349, 0.913], [3.995, 0.246, 4.972], [3.995, 1.66, 6.974], [1.998, 3.072, 7.011], [1.998, 4.484, 5.017], [3.995, 0.247, 8.971], [3.995, 1.66, 10.965], [1.998, 3.072, 11.01], [1.998, 4.485, 9.009], [3.995, 0.278, 12.972], [3.995, 1.523, 15.067], [1.998, 2.916, 14.862], [1.998, 4.516, 13.0], [3.995, 5.481, 17.035], [3.995, 1.189, 19.058], [1.998, 2.575, 18.974], [1.998, 4.045, 16.988], [3.995, 5.412, 21.017], [3.995, 1.194, 22.986], [1.998, 2.598, 22.945], [1.998, 4.009, 20.955], [3.995, 5.423, 24.965], [3.995, 1.185, 26.956], [1.998, 2.587, 26.894], [1.998, 4.019, 24.924], [3.995, 5.4, 28.937], [3.995, 1.22, 30.922], [1.998, 2.656, 30.876], [1.998, 4.014, 28.853]]}, "run_times": ["r²SCAN+rVV10 relaxation of a strained layer in VASP, 2 runs (4 atoms): 58 to 65 s each on 16 vCPUs (Intel Xeon).", "r²SCAN and HSE06 levels of a strained layer in VASP, 2 runs (4 atoms): 86 to 246 s each on 16 vCPUs (AMD EPYC, Intel Xeon).", "r²SCAN levels of a strained layer, without and with spin–orbit coupling, in VASP, 2 runs (4 atoms): 33 to 62 s each on 16 vCPUs (Intel Xeon).", "r²SCAN relaxation of the superlattice in VASP (32 atoms): 1,253 s on 16 vCPUs (AMD EPYC)."]}